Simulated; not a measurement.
{"formula": "MnVF4", "space_group": "P2_1/c", "property": "effective masses", "method": {"name": "r²SCAN+U without spin–orbit coupling or phonons, as the bare bands' conductivity masses, averaged over each edge's carriers at 300 K", "program": "The DFT code and BoltzTraP2 26.3.1"}, "notes": ["A carrier's mass is the harmonic mean over directions.", "The distance to the next band is the least at one k-point, among the states within 0.1 eV of the edge.", "The moments are held in their order, which a real crystal may have lost at 300 K. Another order, even of nearly the same energy, can halve or double a heavy mass.", "Values are capped at 50 mₑ. A heavier mass is only rough, and the interpolation's noise can make it far too light.", "These masses can depend strongly on the U, and with the same U two codes differed by a quarter in one of our tests. Real carriers in such a crystal may hop as small polarons, which are left out.", "Coordinates of k are in the reciprocal axes of the conventional cell.", "The remaining notes are on the crystal's structure and ground state.", "In our tests on five chlorides and bromides, the gap in r²SCAN with a U was up to 1.5 eV too narrow. We have tested no fluoride, whose gap may be several eV too narrow.", "r²SCAN+U can choose the wrong magnetic order, or give one to a crystal that really has none."], "caution": "Some of these results are doubtful; see the notes after them.", "values": {"electron_mass_mₑ": 0.58, "electron_masses_by_direction_mₑ": {"at 3° from [101]": 0.55, "across that direction": 0.59}, "electron_density_of_states_mass_mₑ": 0.57, "effective_density_of_conduction_states_at_300_K_per_cm3": 1.1e+19, "conduction_bottom_at": "Γ", "distance_to_the_next_conduction_band_of_its_spin_eV": 1.22, "hole_mass_mₑ": "over 50", "hole_masses_by_direction_mₑ": {"at 18° from c": "over 50", "along b": "over 50", "at 18° from the normal to the bc plane": "over 50"}, "hole_density_of_states_mass_mₑ": 33, "effective_density_of_valence_states_at_300_K_per_cm3": 4.7e+21, "valence_top_at": "zone-boundary point k = (0.5, 0, −0.5)", "distance_to_the_next_valence_band_of_its_spin_eV": 0.04}, "structure": {"cell": {"a": 5.859, "b": 4.841, "c": 5.847, "beta": 111.51}, "sites": [["Mn", "2a", 0, 0, 0], ["V", "2d", 0.5, 0, 0.5], ["F", "4e", 0.1548, 0.1887, 0.3526], ["F", "4e", 0.35, 0.6981, 0.6577]], "relaxed_in": "r²SCAN+U (U = 1.7 eV on Mn and 1 eV on V)", "starting_structure": "a calculated one from the Alexandria database"}, "ground_state": {"method": "r²SCAN+U", "program": "dft", "energy_above_hull_meV_per_atom": 2, "magnetic_order": "antiferromagnetic"}, "notes_on_the_results": {"notes": ["Holes, whose edge lies at the zone-boundary point k = (0.5, 0, −0.5): 110 mₑ at 18° from c, 140 along b and 240 at 18° from the normal to the bc plane, with a harmonic mean of 150. Their density-of-states mass, with all bands and valleys, is 32.8 mₑ. At the edge's own wavevector, the next band of its spin lies 0.05 eV lower. Among the states within 0.1 eV of the edge, that vertical distance falls to about 0.04 eV.", "The remaining notes are on the crystal's structure and ground state.", "In rougher runs, whose k-points may differ, another magnetic order has nearly the lowest one's energy, and a gap in r²SCAN+U that is about 0.3 eV narrower."], "on_the_method": {"known_error": "We have no test on magnets or on bands as narrow as its holes', whose masses depend strongly on the functional and the U, and whose real carriers often hop as small polarons."}}, "run_times": {"this_property": ["r²SCAN+U single point with band energies, 5 runs (12 atoms, 240 k-points, spin-polarised): from 20 s to 53 s (both of those: bands at 320 k-points) on 16 vCPUs, summing to 2.5 min.", "BoltzTraP2, band interpolation and Boltzmann transport (12 atoms, 8 bands, 547 irreducible k-points): 11 s on 4 vCPUs (AMD EPYC).", "Together these used 41 vCPU-minutes."]}}